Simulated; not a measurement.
{"formula": "Ga2SbP", "space_group": "I-42d", "property": "refractive index and optical absorption", "method": {"name": "r²SCAN by independent particles, moved to HSE06's gap, without excitons, local fields, phonons or spin–orbit coupling", "program": "dft", "known_error": "In our tests on 54 crystals with direct gaps over 1.2 eV, it missed the refractive index measured below the gap by 3% on average, while Abbe numbers were about a quarter too high, and absorption near the edge was often only half the measured."}, "notes": ["If p, d or f levels of Sb form a band edge, spin–orbit coupling mixes them, which can shrink the spread between polarisations.", "The onsets share the error of HSE06's gap. In our tests on 150 semiconductors to which it gave 1 to 4 eV, HSE06 missed the measured gap by 0.3 eV on average, and was up to about 1 eV too narrow in ionic ones.", "The remaining notes are on the crystal's structure and ground state.", "The gap in r²SCAN is typically 20 to 30% too narrow, by our tests.", "With spin–orbit coupling a gap in r²SCAN is usually too narrow, so it needn't be nearer the real one than the gap without."], "caution": "Some of these results are doubtful; see the notes after them.", "values": {"refractive_index_at_long_wavelengths": 3.36, "electronic_permittivity": 11.3, "refractive_index_at_589_nm": 4.02, "refractive_index_at_589_nm_by_polarisation": {"across c": 4.03, "along c": 4.02}, "birefringence_at_long_wavelengths": 0.012, "birefringence_at_589_nm": 0.003, "abbe_number": null, "onset_of_direct_absorption_at_1_per_μm_eV": 1.75, "onset_above_band_gap_eV": 0.14, "onset_of_direct_absorption_at_10_per_μm_eV": 2.54, "direct_absorption_at_589_nm_per_μm": 3.1, "efficiency_of_an_ideal_solar_cell_0.5_μm_thick_by_direct_absorption_percent": 25.4}, "structure": {"cell": {"a": 5.795, "c": 11.493}, "sites": [["Ga", "8d", 0.2872, 0.25, 0.125], ["Sb", "4a", 0, 0, 0], ["P", "4b", 0, 0, 0.5]], "relaxed_in": "r²SCAN", "starting_structure": "a calculated one from the Alexandria database"}, "ground_state": {"method": "r²SCAN", "program": "dft", "energy_above_hull_meV_per_atom": 37, "magnetic_order": "none"}, "notes_on_the_results": {"notes": ["Every transition is moved up by 0.38 eV, which makes the least direct gap 1.61 eV, as in HSE06. That is also its band gap, to within 0.02 eV.", "The transition across r²SCAN's least direct gap, at Γ, is allowed: its Kane energy 2|p|²/m is 5.6 eV, as a mean over polarisations (0.00 across c and 17 along c). Another strong transition lies only 0.10 eV higher, and isn't counted.", "Some polarisation reaches 1 per μm at 1.66 eV, and at 1.77 eV all of them do, a spread of 0.10 eV. By axis, it is first reached at 1.77 eV across c and 1.66 eV along c.", "Up to 9 eV, the mean ε₂, smoothed, has a peak of 24 at 4.5 eV.", "Light of 589 nm lies above the direct gap, so the index there is the real part of a complex one, which we haven't tested and which can change fast with the wavelength. The mean index rises by 0.8349 from 656 to 486 nm, for an Abbe number of 3.6, which doesn't count, since the crystal absorbs at or near those wavelengths.", "Sunlight (AM1.5G) offers 25.4 mA/cm² above the band gap of 1.60 eV, of which a film 500 nm thick on a mirror, with no reflection at its front, absorbs 21.3. With only the radiative loss of a perfect absorber with that gap, a film's efficiency would be 25.4%.", "Spin–orbit coupling, which is left out, narrows the least direct gap by 0.11 eV, and may move the onsets by as much."]}, "run_times": {"this_property": ["HSE06 single point with band energies (8 atoms, 75 k-points, bands at 3 k-points): 39 s on 16 vCPUs (AMD EPYC).", "r²SCAN single point with independent-particle optics, 2 runs (8 atoms, 5×5×5 k-mesh): 14 s (1 k-point for the optics, 13 empty bands) and 58 s (36 empty bands) on 4 vCPUs (AMD EPYC).", "Together these used 15 vCPU-minutes."]}}